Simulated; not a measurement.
{"formula": "La2Ni5Cu12", "space_group": "R-3m", "property": "Bader charges", "method": {"name": "r²SCAN, with Bader's analysis of the density", "program": "our DFT code", "known_error": "In our tests on over 100 crystals, our DFT code's and VASP's mean charges of an element differed by 0.01 e in the median, and by about 0.3 e at most, in perchlorates, where our DFT code's match a calculation with all the electrons."}, "notes": ["Sites are numbered by element in the order of the structure's list, and are given only where an element's atoms differ by 0.05 e or more.", "A Bader charge is not an oxidation state: in a salt it's usually smaller, and in an alloy it also counts how the atoms share the space.", "Our own script averages the atoms' charges, and gives any maximum of the density on a bond between two like atoms of a non-metal or metalloid to those atoms.", "Electrons between the atoms, as in an electride, count as an atom's unless the density has a maximum there."], "caution": "The crystal's structure or ground state is in some doubt; see the notes after the results.", "structure": {"cell": {"a": 8.505, "c": 12.346}, "sites": [["La", "6c", 0, 0, 0.3313], ["Ni", "6c", 0, 0, 0.0971], ["Ni", "9d", 0.5, 0, 0.5], ["Cu", "18f", 0.2858, 0, 0], ["Cu", "18h", 0.1642, 0.8358, 0.1767]], "relaxed_in": "r²SCAN", "starting_structure": "a calculated one from the Alexandria database"}, "values": {"mean_charges_e": {"La": 1.51, "Ni": -0.18, "Cu": -0.18}, "charges_of_unlike_sites_e": {"Ni1": -0.1, "Ni2": -0.24, "Cu1": -0.15, "Cu2": -0.2}, "mean_basin_volumes_Å3": {"La": 19.9, "Ni": 12.1, "Cu": 13.1}}, "ground_state": {"method": "r²SCAN", "program": "our DFT code", "energy_above_hull_meV_per_atom": 27, "magnetic_order": "ferromagnetic"}, "notes_on_the_results": {"notes": ["The remaining notes are on the crystal's structure and ground state.", "DFT often gives a metal weak moments that the real one lacks, so this one's may not be real."]}, "run_times": {"this_property": ["Our DFT code, r²SCAN single point with Bader charges (19 atoms, 400 k-points, spin-polarised): 2.1 min on 16 vCPUs (Intel Xeon)."]}}